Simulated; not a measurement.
{"formula": "In4AsP3", "space_group": "P-43m", "property": "pair of antisites", "of": {"defect": "As and In on each other's sites", "charge": 0}, "method": {"name": "r²SCAN+rVV10 supercell, relaxed in a fixed cell", "program": "dft", "known_error": "It wasn't checked against measurement; in seven tests a larger cell changed it by up to 0.34 eV, and may change it by more where the two atoms aren't neighbours or leave their sites."}, "notes": ["Two nearby atoms of unlike elements, from among As and In, were exchanged in a supercell of 64 atoms that repeats every 11.9 Å, and all atoms were relaxed in the fixed cell.", "Only the neutral defect was calculated, though in a crystal with a gap a charged one may cost less."], "caution": "The crystal's structure or ground state is in some doubt; see the notes after the results.", "values": {"energy_to_exchange_two_nearby_atoms_eV": 3.42}, "structure": {"cell": {"a": 5.934}, "sites": [["In", "4e", 0.2539, 0.2539, 0.2539], ["As", "1a", 0, 0, 0], ["P", "3c", 0, 0.5, 0.5]], "relaxed_in": "r²SCAN+rVV10", "starting_structure": "an ordered model of a disordered alloy, made by putting other elements into a structure from the Materials Project or the Crystallography Open Database and relaxing it with the learned potential PET-OMat"}, "ground_state": {"method": "r²SCAN+rVV10", "program": "dft", "energy_above_hull_meV_per_atom": 4, "magnetic_order": "none"}, "notes_on_the_results": {"notes": ["The pair is As–In (2.61 Å), whose exchange takes 3.42 eV.", "The mean distance to the atoms that were nearest to each site goes from 2.61 to 2.66 Å with In on As's site (1 As and 3 In) and from 2.57 to 2.46 Å with As on In's site (1 In and 3 P, which end at 2.40 to 2.62 Å).", "The crystal's gap in r²SCAN+rVV10 is 0.81 eV, and the swap leaves 4.0 electrons in it, about 0.4 eV above the valence band (from 0.2 to 1.2 eV in this cell).", "A learned potential (PET-OMat) gave DFT its first guess, and found no other low minimum by pushing the atoms around this pair, leaving aside any in which it goes back.", "The remaining notes are on the crystal's structure and ground state.", "At its size, the gap in r²SCAN+rVV10 is typically 20 to 40% too narrow, by our tests, and can be under half the real one."]}, "run_times": {"this_property": ["The learned potential PET-OMat, relaxations of a supercell with an antisite pair (64 atoms, 1 defect position): 29 s on 16 vCPUs (AMD EPYC).", "r²SCAN+rVV10 relaxation in a fixed cell, 2 runs (64 atoms, 2×2×2 k-mesh): 32 s (4 steps) and 36 s (5 steps) on 16 vCPUs (AMD EPYC).", "r²SCAN+rVV10 single point, 3 runs (64 atoms): from 39 s to 47 s (both of those: 2×2×2 k-mesh, spin-polarised) on 16 vCPUs (AMD EPYC), summing to 2.2 min.", "r²SCAN+rVV10 single point (8 atoms, 4×4×4 k-mesh): 8 s on 4 vCPUs (AMD EPYC).", "Together these used 61 vCPU-minutes.", "Its runs, timed or not, include those on the perfect crystal."]}}